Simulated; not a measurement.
{"formula": "CrZrO4", "space_group": "P1", "property": "spontaneous polarisation and its reversal", "method": {"name": "r²SCAN+U (U = 1 eV on Cr), with a search for a non-polar structure from which the Berry phase could be followed, at 0 K", "program": "The DFT code, with our own scripts for that search", "known_error": "The error of these figures isn't known, since our tests against measurement counted no such run."}, "notes": ["References were sought only in the crystal's primitive cell. An antipolar order that needs a larger cell wasn't tried, and could lie far lower, even below the crystal.", "The remaining notes are on the crystal's structure and ground state.", "r²SCAN+U can choose the wrong magnetic order, or give one to a crystal that really has none."], "caution": "Some of these results are doubtful; see the notes after them.", "values": {"spontaneous_polarisation_μC_per_cm2": null, "switching_barrier_upper_bound_meV_per_atom": null, "polar_well_depth_upper_bound_meV_per_atom": null, "ideal_switching_field_upper_bound_MV_per_cm": null}, "structure": {"cell": {"a": 4.735, "b": 4.859, "c": 11.588, "alpha": 90.51, "beta": 90.6, "gamma": 90.01}, "sites": [["Cr", "1a", 0, 0, 0], ["Cr", "1a", 0.0017, 0.5059, 0.1442], ["Cr", "1a", 0.504, 0.9711, 0.5004], ["Cr", "1a", 0.5254, 0.4897, 0.6439], ["Zr", "1a", 0.0117, 0.4672, 0.409], ["Zr", "1a", 0.0251, 0.9939, 0.7351], ["Zr", "1a", 0.494, 0.497, 0.9089], ["Zr", "1a", 0.5083, 0.0104, 0.2354], ["O", "1a", 0.2276, 0.8232, 0.8823], ["O", "1a", 0.23, 0.3301, 0.2624], ["O", "1a", 0.2363, 0.2969, 0.0241], ["O", "1a", 0.2366, 0.7991, 0.1221], ["O", "1a", 0.2834, 0.7873, 0.6213], ["O", "1a", 0.2947, 0.3198, 0.7611], ["O", "1a", 0.2914, 0.2979, 0.5211], ["O", "1a", 0.2932, 0.8263, 0.386], ["O", "1a", 0.7294, 0.6435, 0.7582], ["O", "1a", 0.7318, 0.1457, 0.3833], ["O", "1a", 0.7349, 0.1656, 0.6243], ["O", "1a", 0.743, 0.6755, 0.5219], ["O", "1a", 0.7849, 0.6753, 0.0185], ["O", "1a", 0.7852, 0.1765, 0.1236], ["O", "1a", 0.7921, 0.1467, 0.8864], ["O", "1a", 0.7907, 0.649, 0.2569]], "relaxed_in": "r²SCAN+U (U = 1 eV on Cr)", "starting_structure": "a calculated one from the Materials Project"}, "ground_state": {"method": "r²SCAN+U", "program": "dft", "energy_above_hull_meV_per_atom": 78, "magnetic_order": "ferromagnetic"}, "notes_on_the_results": {"notes": ["Those differ slightly, which adds to the error of any difference between the runs, and can by itself fail a check.", "No polarisation or barrier is given. The reference is a non-polar structure halfway to the reversed crystal, but a point on the way to it came out with no gap, or one under 0.15 eV, which in a magnet may be a failing of the calculation. Each atom is taken straight to a nearby place of its kind in the reversed copy, so routes on which a group turns far, and most on which layers slide, aren't tried.", "Relaxed with its symmetry held, the reference has space group P2_1/c, and came out 1.5 meV per atom below the crystal.", "With its own axes and origin, it has a = 4.857 Å, b = 4.735 Å, c = 11.588 Å and beta = 91.03°, with Cr at 4e (0.2378, 0.0098, 0.4282), Zr at 4e (0.2699, 0.5006, 0.6632), O at 4e (0.0569, 0.2299, 0.5507), O at 4e (0.09, 0.2187, 0.3143), O at 4e (0.41, 0.7195, 0.8108) and O at 4e (0.4344, 0.7214, 0.0507).", "This reference did relax, but we give no depth for the polar well where a calculation on its route failed or is in doubt.", "With a U this crystal's electrons have several states, which weren't searched again in the reference. That could therefore lie lower, so its energy, the well's depth and the field aren't given as values. Where a reference slides back into the crystal, it is relaxed again from a symmetric filling of the orbitals, which can leave it tens of meV per atom too high.", "The reference lies below the crystal, so the crystal is at best metastable.", "The remaining notes are on the crystal's structure and ground state.", "In our tests on oxides of tetravalent or pentavalent Cr, so narrow a gap in r²SCAN with a U was typically a quarter of HSE06's. So it may be several times too narrow, though the only one that we could set against measurement was too wide."]}, "run_times": {"this_property": ["r²SCAN+U relaxation (24 atoms, 72 k-points, spin-polarised, 12 steps): 2.5 min on 16 vCPUs (AMD EPYC).", "r²SCAN+U single point (24 atoms, 144 k-points, spin-polarised): 9.8 min on 16 vCPUs (AMD EPYC).", "r²SCAN+U single point with band energies, 2 runs (24 atoms, 144 k-points, spin-polarised): 3.1 min (bands at 53 k-points) and 4.1 min (bands at 251 k-points) on 16 vCPUs (AMD EPYC).", "r²SCAN+U single point with Berry-phase polarisation, with its SCF unconverged (24 atoms, 90 k-points, spin-polarised): 4.9 min on 16 vCPUs (AMD EPYC).", "r²SCAN+U single point with Berry-phase polarisation, 2 runs (24 atoms, 90 k-points, spin-polarised): 3.1 to 11 min each on 16 vCPUs (AMD EPYC).", "r²SCAN+U single point with Berry-phase polarisation, 3 runs (24 atoms, 90 k-points, spin-polarised): 28 to 52 s each on 16 vCPUs (AMD EPYC), summing to 2.1 min.", "Together these used 11 vCPU-hours."]}}